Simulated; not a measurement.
{"formula": "NiCo3O8", "space_group": "Cmc2_1", "property": "effective masses", "method": {"name": "r²SCAN+U without spin–orbit coupling or phonons, as the bare bands' conductivity masses, averaged over each edge's carriers at 300 K", "program": "The DFT code and BoltzTraP2 26.3.1"}, "notes": ["A carrier's mass is the harmonic mean over directions.", "The distance to the next band is the least at one k-point, among the states within 0.1 eV of the edge.", "The moments are held in their order, which a real crystal may have lost at 300 K. Another order, even of nearly the same energy, can halve or double a heavy mass.", "Values are capped at 50 mₑ. A heavier mass is only rough, and the interpolation's noise can make it far too light.", "These masses can depend strongly on the U, and with the same U two codes differed by a quarter in one of our tests. Real carriers in such a crystal may hop as small polarons, which are left out.", "The remaining notes are on the crystal's structure and ground state.", "In our tests on oxides, the gap in r²SCAN with a U missed measured ones by 0.5 eV on average, and was about as often too wide as too narrow.", "r²SCAN+U can choose the wrong magnetic order, or give one to a crystal that really has none.", "With a U, an order of the d orbitals can distort a crystal far more than it really does."], "caution": "Some of these results are doubtful; see the notes after them.", "values": {"electron_mass_mₑ": 6.1, "electron_masses_by_direction_mₑ": {"along a": 2.6, "along c": 9.0, "along b": "over 50"}, "electron_density_of_states_mass_mₑ": 6.7, "effective_density_of_conduction_states_at_300_K_per_cm3": 4.3e+20, "distance_to_the_next_conduction_band_of_its_spin_eV": 0.0, "hole_mass_mₑ": 8.1, "hole_masses_by_direction_mₑ": {"along c": 3.3, "along a": 20, "along b": "over 50"}, "hole_density_of_states_mass_mₑ": 10, "effective_density_of_valence_states_at_300_K_per_cm3": 8.2e+20, "distance_to_the_next_valence_band_of_its_spin_eV": 0.04}, "structure": {"cell": {"a": 5.565, "b": 9.576, "c": 8.446}, "sites": [["Ni", "4a", 0, 0.1643, 0], ["Co", "4a", 0, 0.3298, 0.2723], ["Co", "8b", 0.2494, 0.0827, 0.2764], ["O", "4a", 0, 0.0192, 0.1452], ["O", "4a", 0, 0.1678, 0.387], ["O", "4a", 0, 0.3318, 0.8779], ["O", "4a", 0, 0.4975, 0.1635], ["O", "8b", 0.2211, 0.2386, 0.1416], ["O", "8b", 0.2475, 0.4195, 0.3826]], "relaxed_in": "r²SCAN+U (U = 2.4 eV on Ni and 2.3 eV on Co)", "starting_structure": "a calculated one from the Materials Project"}, "ground_state": {"method": "r²SCAN+U", "program": "dft", "energy_above_hull_meV_per_atom": 199, "magnetic_order": "antiferromagnetic"}, "notes_on_the_results": {"notes": ["Electrons: 2.65 mₑ along a, 8.97 along c and 550 along b, with a harmonic mean of 6.11. Their density-of-states mass, with all bands and valleys, is 6.65 mₑ. At the edge's own wavevector, the next band of its spin lies 0.15 eV higher. Among the states within 0.1 eV of the edge, that vertical distance falls to zero.", "Holes: 3.31 mₑ along c, 20.2 along a and 59 along b, with a harmonic mean of 8.14. Their density-of-states mass, with all bands and valleys, is 10.2 mₑ. At the edge's own wavevector, the next band of its spin lies 0.12 eV lower. Among the states within 0.1 eV of the edge, that vertical distance falls to about 0.04 eV.", "HSE06 puts a band edge in another valley, so the masses may differ from these.", "The gap of these bands, 0.84 eV, is well under HSE06's, 1.89, but HSE06 can overstate the gaps of such compounds, so either may be the nearer.", "The magnetic cell is twice as large as the crystal's primitive cell. That folds the bands, so the next band can be the same one, brought from another wavevector.", "The remaining notes are on the crystal's structure and ground state.", "The crystal's structure is within 0.1 Å of space group P6_3mc.", "The crystal's relaxation began in space group P6_3mc with 24 atoms in the primitive cell, and didn't keep that symmetry.", "Another structure of this formula, one from the Materials Project in space group R-3m, lies 23 meV per atom below the crystal."], "on_the_method": {"known_error": "We have no test on magnets or on bands as narrow as its electrons' and holes', whose masses depend strongly on the functional and the U, and whose real carriers often hop as small polarons."}}, "run_times": {"this_property": ["r²SCAN+U single point with band energies, 8 runs (48 atoms, 120 k-points, spin-polarised): from 82 s (bands at 1 k-point) to 8.3 min (bands at 160 k-points) on 16 vCPUs, summing to 34 min.", "BoltzTraP2, band interpolation and Boltzmann transport (48 atoms, 32 bands, 298 irreducible k-points): 9 s on 4 vCPUs (Intel Xeon).", "Together these used 9.2 vCPU-hours."]}}